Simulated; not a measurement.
{"formula": "La6TeBr8", "space_group": "R-3", "property": "electric field gradients and quadrupole couplings", "method": {"name": "r²SCAN+rVV10", "program": "dft", "known_error": "In our tests on 74 crystals, 83 quadrupole couplings of various elements lay typically 10% from the measured ones, and within 25% four times in five, though small ones can be far off."}, "notes": ["The gradients are for atoms at rest. Vzz is the tensor's principal value of largest size. A coupling is the size of eQVzz/h, for the isotope's tabulated quadrupole moment Q (Stone, IAEA, INDC(NDS)-0833, 2021). A site's number counts its element's sites in the structure's order.", "Spin–orbit coupling is left out, which can move the gradients at and beside Te. In our tests it moved some heavy elements' by next to nothing, and Bi's in Bi₂Se₃ by over half."], "caution": "Some of these results are doubtful; see the notes after them.", "structure": {"cell": {"a": 7.464, "c": 30.187}, "sites": [["La", "18f", -0.0031, 0.3452, 0.0575], ["Te", "3a", 0, 0, 0], ["Br", "6c", 0, 0, 0.3342], ["Br", "18f", 0.0027, 0.6781, 0.1175]], "relaxed_in": "r²SCAN+rVV10", "starting_structure": "a calculated one from the Alexandria database"}, "values": {"sites": {"La": {"Vzz_1e21_V_per_m2": -4.54, "asymmetry": 0.51, "isotope": "139La", "quadrupole_coupling_size_MHz": 22.6, "highest_NQR_line_MHz": 4.72}, "Te": {"Vzz_1e21_V_per_m2": -0.78, "asymmetry": 0.0}, "Br1": {"Vzz_1e21_V_per_m2": 3.65, "asymmetry": 0.0, "Vzz_axis": "along c", "isotope": "79Br", "quadrupole_coupling_size_MHz": 27.2, "highest_NQR_line_MHz": 13.6}, "Br2": {"Vzz_1e21_V_per_m2": 2.64, "asymmetry": 0.17, "Vzz_axis": "at right angles to c", "isotope": "79Br", "quadrupole_coupling_size_MHz": 19.7, "highest_NQR_line_MHz": 9.88}}}, "ground_state": {"method": "r²SCAN+rVV10", "program": "dft", "energy_above_hull_meV_per_atom": 69, "magnetic_order": "none"}, "notes_on_the_results": {"notes": ["By Löwdin's projections, Br1's p orbital along the axis of Vzz holds 1.68 electrons, and the two across it 1.69 each on average; Br2's p orbital along the axis of Vzz holds 1.77 electrons, and the two across it 1.79 each on average. These counts move charge from anions to cations, so they compare only between sites with like neighbours, and to about 0.03 electron. In our tests an imbalance of under 0.2 electron followed the gradient poorly.", "At La and Te, a coarser mesh of k-points may change the gradient by up to a quarter, or by 0.04 × 10²¹ V/m² where it is small."]}, "run_times": {"this_property": ["r²SCAN+rVV10 single point with electric field gradients, 2 runs (15 atoms): 23 s (196 k-points) and 38 s (500 k-points) on 16 vCPUs (Intel Xeon).", "r²SCAN+rVV10 single point (15 atoms, 196 k-points): 34 s on 16 vCPUs (Intel Xeon).", "Together these used 25 vCPU-minutes."]}}